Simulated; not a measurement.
{"material": "amorphous Al₀.₈Ta₀.₂O₁.₀₃N₀.₄₄ on 4H-SiC", "family": "amorphous insulators on GaN and silicon carbide", "design": {"channel": "4H-SiC", "host": "Al", "guest": "Ta", "share": 0.2, "nitrogen": 0.3}, "what": "one cell of amorphous Al₀.₈Ta₀.₂O₁.₀₃N₀.₄₄", "formula": "Al40Ta10N22O52", "method": "Quenched from the melt with the learned potential PET-MAD, which also gave the vibrations, and relaxed with its cell in r²SCAN (our DFT code). The gap with vibrations is from one snapshot, so its difference from the gap at rest is noisy. A gap is at Γ. It passes over one filled level for every 20 anions, and up to as many empty ones that are spread over fewer than ten atoms. The optical permittivity is from r²SCAN in VASP.", "check_against_measurements": {"summary": "Barriers for holes were compared with 18 photoemission values from three groups, mostly of simple oxides on GaN. A change of insulator within one group's values was 0.63 eV off, against 1.03 eV for predicting no change, but among the metal oxides alone it was hardly better than predicting no change. Barriers for electrons failed the same check (1.6 eV off, no better than no change), and oxynitrides, the interface's own dipole and the other properties are unchecked.", "properties": {"barrier for holes": {"bar": "missed, with an error in a change of 0.63 eV, where 0.5 was allowed and predicting no change gives 1.03", "least_change_taken_as_resolved": "0.65 eV"}}, "failed": {"barrier for electrons": "an error in a change of 1.63 eV, against a bar of 0.50 and 1.60 for predicting no change"}}, "known_limit": "Against 12 measured cases on GaN and SiC, ten of this method's conduction edges were within about 0.8 eV, as often high as low. MgO's was about 3 eV too low, and that of an oxide of Al and Ti 1.5 eV too high. So a change in the barrier for electrons between insulators was no better than predicting none.", "caveats": ["By our own rule, a cell is partly crystallised if its cations' strongest Bragg peak is over half a perfect crystal's. Glassy ones have 0.15 to 0.4 of it, and some lie between.", "The hybrid's gaps of these glasses can miss those of real films by about 2 eV either way. Silica's is 9.9 eV against a measured 8.9 (Afanas'ev and Stesmans, 2000), and MgO's barriers on GaN are 2.3 eV for holes and 0.1 for electrons, against a measured 1.2 and 2.8 (Supardan and colleagues, 2019)."], "quench_ps": 14.1, "partly_crystallised": false, "gap_ev": {"r2scan": 3.55, "hse06": 4.123, "dielectric_dependent_pbe0": 5.109, "dielectric_dependent_pbe0_with_vibrations": 5.123}, "cations": {"Al": {"anions_around": 4.3, "median_bond_angstrom": 1.822}, "Ta": {"anions_around": 5.7, "median_bond_angstrom": 2.048}}, "largest_force_left_ev_angstrom": 0.017, "structure_from_learned_potential": {"lattice_angstrom": [[11.381, 0.0, 0.0], [0.0, 11.381, 0.0], [0.0, 0.0, 11.381]], "sites_fractional": [["Al", 0.2587, 0.4655, 0.566], ["Al", 0.4879, 0.5888, 0.5503], ["O", 0.7005, 0.0397, 0.582], ["Al", 0.4791, 0.3252, 0.6699], ["N", 0.7304, 0.4401, 0.4401], ["N", 0.7738, 0.1653, 0.8167], ["N", 0.4591, 0.5045, 0.3911], ["Al", 0.2565, 0.4515, 0.1325], ["Al", 0.6754, 0.9073, 0.6672], ["N", 0.9524, 0.2673, 0.3271], ["Al", 0.7768, 0.0291, 0.9024], ["N", 0.5709, 0.2411, 0.0039], ["Al", 0.5411, 0.0906, 0.0637], ["N", 0.8391, 0.2502, 0.0724], ["N", 0.2429, 0.3432, 0.4636], ["N", 0.122, 0.8212, 0.5296], ["Al", 0.6657, 0.7892, 0.8756], ["Ta", 0.0893, 0.9631, 0.6101], ["N", 0.6722, 0.8915, 0.3251], ["Al", 0.1408, 0.5652, 0.3741], ["O", 0.4738, 0.6356, 0.1768], ["O", 0.9136, 0.9857, 0.9682], ["O", 0.0376, 0.1985, 0.9397], ["O", 0.0752, 0.6941, 0.333], ["Ta", 0.4004, 0.6505, 0.3176], ["Al", 0.4686, 0.1671, 0.4597], ["O", 0.3154, 0.323, 0.2266], ["O", 0.3221, 0.8173, 0.8573], ["Al", 0.1654, 0.2766, 0.974], ["O", 0.428, 0.1876, 0.6072], ["O", 0.1904, 0.1061, 0.5978], ["Al", 0.77, 0.6539, 0.654], ["Al", 0.3642, 0.3737, 0.3641], ["O", 0.711, 0.7866, 0.5752], ["O", 0.1192, 0.3477, 0.1112], ["Al", 0.2073, 0.1885, 0.4639], ["O", 0.466, 0.1169, 0.1985], ["N", 0.8802, 0.5206, 0.006], ["Al", 0.9878, 0.55, 0.6606], ["Al", 0.9655, 0.7831, 0.2626], ["O", 0.5035, 0.896, 0.187], ["O", 0.0761, 0.889, 0.2158], ["O", 0.3914, 0.7043, 0.6175], ["Al", 0.331, 0.0736, 0.6583], ["O", 0.7462, 0.9121, 0.8054], ["Al", 0.535, 0.515, 0.0995], ["O", 0.1663, 0.5533, 0.0495], ["Al", 0.1086, 0.4331, 0.802], ["O", 0.2542, 0.6075, 0.4783], ["O", 0.2248, 0.3757, 0.8781], ["N", 0.8723, 0.7647, 0.3939], ["N", 0.8954, 0.4692, 0.2459], ["Ta", 0.031, 0.6117, 0.9827], ["Al", 0.6372, 0.2763, 0.845], ["O", 0.978, 0.3556, 0.7993], ["Al", 0.9332, 0.1401, 0.45], ["O", 0.257, 0.5419, 0.265], ["O", 0.7046, 0.693, 0.2204], ["O", 0.7678, 0.7876, 0.0004], ["Al", 0.1649, 0.8573, 0.8849], ["Al", 0.879, 0.2813, 0.8875], ["Al", 0.3066, 0.067, 0.9436], ["O", 0.7324, 0.6616, 0.8074], ["Al", 0.3268, 0.1768, 0.1752], ["N", 0.6454, 0.4336, 0.1924], ["Al", 0.9085, 0.8386, 0.0396], ["Al", 0.9959, 0.7147, 0.4829], ["O", 0.1371, 0.4751, 0.6569], ["O", 0.0066, 0.1041, 0.1594], ["O", 0.691, 0.1736, 0.2301], ["O", 0.8298, 0.066, 0.3595], ["N", 0.3037, 0.2076, 0.0197], ["O", 0.9262, 0.693, 0.6245], ["O", 0.4081, 0.4571, 0.6201], ["N", 0.0066, 0.5257, 0.4724], ["O", 0.5542, 0.8434, 0.7503], ["N", 0.2574, 0.0285, 0.2202], ["O", 0.0862, 0.1045, 0.4016], ["O", 0.5363, 0.038, 0.4174], ["O", 0.8343, 0.5016, 0.6606], ["Ta", 0.8182, 0.0808, 0.1744], ["Al", 0.7072, 0.4337, 0.6016], ["N", 0.3495, 0.8198, 0.3712], ["Ta", 0.9603, 0.3256, 0.1726], ["Al", 0.7571, 0.1837, 0.6491], ["Al", 0.4198, 0.3119, 0.9639], ["O", 0.3337, 0.1121, 0.4089], ["O", 0.745, 0.3844, 0.8731], ["O", 0.0456, 0.786, 0.9673], ["Ta", 0.7066, 0.7526, 0.3956], ["Ta", 0.672, 0.856, 0.1408], ["O", 0.3357, 0.9203, 0.6235], ["O", 0.3229, 0.0958, 0.8011], ["O", 0.6272, 0.5686, 0.6178], ["O", 0.4027, 0.4455, 0.0504], ["O", 0.5064, 0.2934, 0.3883], ["O", 0.9302, 0.6961, 0.1336], ["O", 0.9472, 0.0272, 0.5677], ["O", 0.6529, 0.5637, 0.0113], ["O", 0.5376, 0.6938, 0.4269], ["Al", 0.405, 0.8189, 0.7218], ["Al", 0.4133, 0.8403, 0.9982], ["O", 0.8617, 0.2458, 0.5428], ["N", 0.6403, 0.3001, 0.6597], ["Ta", 0.4057, 0.9675, 0.3037], ["N", 0.1758, 0.9798, 0.9893], ["Al", 0.2798, 0.7764, 0.5185], ["O", 0.3038, 0.7919, 0.0924], ["Al", 0.6771, 0.2877, 0.1205], ["Al", 0.5991, 0.4182, 0.3503], ["Al", 0.1015, 0.0357, 0.2659], ["Al", 0.7565, 0.534, 0.8975], ["N", 0.0384, 0.5819, 0.8233], ["N", 0.6894, 0.0173, 0.0533], ["O", 0.4372, 0.9965, 0.988], ["O", 0.56, 0.7941, 0.9921], ["O", 0.4807, 0.3274, 0.8224], ["Al", 0.6924, 0.0204, 0.4193], ["N", 0.8449, 0.9065, 0.178], ["Ta", 0.7914, 0.5604, 0.1445], ["O", 0.0928, 0.9162, 0.7642], ["Al", 0.207, 0.8991, 0.1284], ["Al", 0.0406, 0.063, 0.0043], ["Ta", 0.8938, 0.4101, 0.4152]]}, "structure_after_r2scan": {"lattice_angstrom": [[11.195, -0.131, 0.172], [-0.131, 11.416, 0.121], [0.172, 0.121, 11.531]], "sites_fractional": [["Al", 0.2574, 0.4594, 0.5613], ["Al", 0.4845, 0.5861, 0.5552], ["O", 0.6948, 0.0376, 0.5849], ["Al", 0.4759, 0.319, 0.673], ["N", 0.7285, 0.4369, 0.442], ["N", 0.7756, 0.1671, 0.8164], ["N", 0.4586, 0.5015, 0.3901], ["Al", 0.256, 0.4547, 0.1316], ["Al", 0.6776, 0.9033, 0.6706], ["N", 0.9513, 0.2651, 0.3229], ["Al", 0.7788, 0.0291, 0.9021], ["N", 0.5743, 0.2446, 0.0039], ["Al", 0.5439, 0.0914, 0.0619], ["N", 0.8414, 0.2544, 0.0714], ["N", 0.2401, 0.3371, 0.4647], ["N", 0.1236, 0.8212, 0.5286], ["Al", 0.6691, 0.7858, 0.8797], ["Ta", 0.0814, 0.9581, 0.6075], ["N", 0.6664, 0.8868, 0.3298], ["Al", 0.1387, 0.5639, 0.374], ["O", 0.4716, 0.636, 0.1816], ["O", 0.9165, 0.9871, 0.9646], ["O", 0.0404, 0.2027, 0.9372], ["O", 0.0777, 0.6943, 0.3351], ["Ta", 0.3962, 0.6468, 0.3232], ["Al", 0.4669, 0.1663, 0.4583], ["O", 0.3138, 0.3219, 0.2257], ["O", 0.3205, 0.8195, 0.8579], ["Al", 0.1687, 0.2824, 0.972], ["O", 0.4275, 0.184, 0.6052], ["O", 0.189, 0.0965, 0.5948], ["Al", 0.7686, 0.6525, 0.6559], ["Al", 0.3621, 0.37, 0.3606], ["O", 0.7129, 0.7859, 0.5775], ["O", 0.1219, 0.3511, 0.108], ["Al", 0.2047, 0.1828, 0.4623], ["O", 0.4663, 0.1194, 0.1943], ["N", 0.8827, 0.5253, 0.0082], ["Al", 0.9869, 0.5457, 0.6606], ["Al", 0.9667, 0.7789, 0.2636], ["O", 0.5066, 0.903, 0.1857], ["O", 0.0732, 0.8894, 0.2141], ["O", 0.3849, 0.6995, 0.6219], ["Al", 0.3292, 0.0673, 0.6581], ["O", 0.7471, 0.9131, 0.807], ["Al", 0.5351, 0.5195, 0.1044], ["O", 0.1699, 0.5591, 0.0487], ["Al", 0.1134, 0.4424, 0.8021], ["O", 0.2574, 0.6037, 0.4723], ["O", 0.2278, 0.3846, 0.8762], ["N", 0.8724, 0.7623, 0.3953], ["N", 0.8959, 0.4698, 0.2468], ["Ta", 0.0367, 0.6172, 0.9802], ["Al", 0.6392, 0.2779, 0.8437], ["O", 0.9804, 0.3633, 0.7981], ["Al", 0.9294, 0.137, 0.4466], ["O", 0.2533, 0.5374, 0.2644], ["O", 0.7031, 0.6912, 0.2251], ["O", 0.7703, 0.7868, 0.0023], ["Al", 0.1648, 0.8663, 0.8825], ["Al", 0.8811, 0.2829, 0.8876], ["Al", 0.3101, 0.0733, 0.941], ["O", 0.7347, 0.6608, 0.8094], ["Al", 0.3265, 0.1784, 0.1729], ["N", 0.6459, 0.4347, 0.1931], ["Al", 0.9109, 0.8418, 0.0416], ["Al", 0.9973, 0.7151, 0.4814], ["O", 0.1384, 0.481, 0.6555], ["O", 0.0064, 0.1038, 0.1568], ["O", 0.6892, 0.1745, 0.2272], ["O", 0.8254, 0.0637, 0.3597], ["N", 0.305, 0.2108, 0.0181], ["O", 0.9287, 0.6893, 0.6231], ["O", 0.4056, 0.4503, 0.6196], ["N", 0.0058, 0.5182, 0.4718], ["O", 0.5548, 0.8345, 0.7536], ["N", 0.2565, 0.0291, 0.2198], ["O", 0.0828, 0.1002, 0.3995], ["O", 0.5353, 0.0401, 0.4152], ["O", 0.831, 0.5002, 0.6625], ["Ta", 0.8169, 0.0832, 0.1744], ["Al", 0.7046, 0.434, 0.6028], ["N", 0.3539, 0.8195, 0.3716], ["Ta", 0.9591, 0.3306, 0.1724], ["Al", 0.7561, 0.1821, 0.6508], ["Al", 0.4268, 0.3166, 0.9676], ["O", 0.3321, 0.1103, 0.4064], ["O", 0.7474, 0.3867, 0.8757], ["O", 0.0455, 0.7899, 0.9644], ["Ta", 0.7036, 0.7494, 0.3982], ["Ta", 0.6714, 0.8551, 0.1409], ["O", 0.3428, 0.9167, 0.6235], ["O", 0.3173, 0.0939, 0.7979], ["O", 0.6253, 0.5674, 0.6194], ["O", 0.4049, 0.4487, 0.0507], ["O", 0.505, 0.2917, 0.3834], ["O", 0.9332, 0.6985, 0.1358], ["O", 0.9383, 0.022, 0.5662], ["O", 0.6556, 0.5678, 0.0143], ["O", 0.5326, 0.6901, 0.4359], ["Al", 0.4046, 0.8128, 0.7226], ["Al", 0.4124, 0.8441, 0.993], ["O", 0.8634, 0.244, 0.5393], ["N", 0.6406, 0.2974, 0.6635], ["Ta", 0.4064, 0.9705, 0.3031], ["N", 0.1772, 0.9835, 0.989], ["Al", 0.2845, 0.7808, 0.5209], ["O", 0.3044, 0.797, 0.0941], ["Al", 0.6777, 0.2908, 0.1193], ["Al", 0.5991, 0.4181, 0.3505], ["Al", 0.0974, 0.0346, 0.2641], ["Al", 0.7604, 0.5348, 0.9013], ["N", 0.0423, 0.5876, 0.8236], ["N", 0.6916, 0.0195, 0.0525], ["O", 0.4396, 0.0008, 0.9837], ["O", 0.559, 0.7958, 0.9938], ["O", 0.4798, 0.3256, 0.8233], ["Al", 0.689, 0.0121, 0.4246], ["N", 0.8417, 0.9082, 0.1768], ["Ta", 0.7935, 0.5631, 0.1471], ["O", 0.0919, 0.9174, 0.7617], ["Al", 0.2081, 0.9033, 0.1272], ["Al", 0.042, 0.0674, 0.0033], ["Ta", 0.893, 0.403, 0.4166]]}, "run_times": ["r²SCAN and HSE06 on the channel's crystal in our DFT code (8 atoms): 8 s on 16 vCPUs (Intel Xeon).", "melt, quench and vibrations of the glass with PET-MAD, 6 runs (124 atoms): 1,447 to 2,969 s each on 4 vCPUs (AMD EPYC, Intel Xeon).", "r²SCAN relaxation of the glass in our DFT code, 6 runs (124 atoms): 141 to 266 s each on 16 vCPUs (AMD EPYC, Intel Xeon).", "levels of the glass in our DFT code, once with HSE06 and twice with dielectric-dependent PBE0, 6 runs (124 atoms): 169 to 271 s each on 16 vCPUs (AMD EPYC).", "melt and quench of the insulator on the channel with PET-MAD, 10 runs (290 atoms): 763 to 2,553 s each on 16 vCPUs (AMD EPYC, Intel Xeon).", "r²SCAN relaxation of the stack in our DFT code, 10 runs (386 atoms): 167 to 504 s each on 16 vCPUs (AMD EPYC, Intel Xeon)."]}